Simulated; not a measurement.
{"title": "On fluorinated β-Ga₂O₃(010), with 11.6 F per nm², one Ga atom takes 1 CF₃COO in exchange for the surface's halide", "sort": "ligand exchange", "process": "A model of a step in thermal atomic layer etching. Materials and reagents are varied systematically, so this pair needn't be a known or workable etch.", "surface": "fluorinated β-Ga₂O₃(010), with 11.6 F per nm². The reacting atom is one of the top Ga atoms, chosen for its bonds to F. It starts with 3 F and 2 O as neighbours, of which no F is terminal.", "notation": "Each energy is that of its equation's right side less the left, so it's negative where energy is released. What isn't in square brackets is a gas.", "series": [{"series": "On fluorides and fluorinated surfaces, a metal atom takes 1 CF₃COO in exchange for the surface's halide", "what_changes": "the surface", "here": "fluorinated β-Ga₂O₃(010), with 11.6 F per nm²"}, {"series": "On fluorinated β-Ga₂O₃(010), with 11.6 F per nm², one Ga atom takes 1 of an anionic ligand in exchange for the surface's halide", "what_changes": "the ligand", "here": "CF₃COO"}, {"series": "On fluorinated β-Ga₂O₃(010), with 11.6 F per nm², one Ga atom takes one CF₃COO after another", "what_changes": "their number", "here": 1}], "method": {"slab": "The slab was cut from the bulk crystal, with 6 planes, of which the lowest 2 are held. Some of the top layer's O were each exchanged for two F, at places that were sought with the learned potential PET-MAD and ranked in r²SCAN+rVV10. Its back has the same ending, which is held too. For this record DFT relaxed all but the 48 held atoms of the slab's 136 (Ga₄₈O₅₆F₃₂), in a periodic cell of 11.59 by 12.21 Å at 104° (1.37 nm²) that is 30 Å high.", "dft": "Plane-wave PAW DFT in our DFT code, with a cutoff of 570 eV (around which the plane waves fade out), the Γ point alone, Gaussian smearing of 0.02 eV and a dipole correction. Each gas is one molecule in a box, at the same cutoff. Structures were converged on r²SCAN+rVV10's own forces, to 0.03 eV/Å unless a doubt says otherwise, by our optimiser, in which a learned potential only chooses the next point. Each energy is then a single point with a search for lower electronic states, magnetic ones included. The values in HSE06-D3(BJ), rev-vdW-DF2, RPBE and ωB97M-V are such single points on r²SCAN+rVV10's structures, and not those methods' own minima or saddles. RPBE has no dispersion term, so can put a state that dispersion binds, as it does a large adsorbed molecule, far too high.", "search": "Each changed surface was searched with the potential PET-MAD-S 1.6, learned from r²SCAN without spin, with D3(BJ) added, in 144 to 624 relaxations from random starts, short hot dynamics, ligands placed anew and hops of anions. Only forms in which every ligand is whole and bonded to the reacting atom, and no other metal atom has moved by over 1.6 Å, were counted. Those counts include a deeper search, from new starts and with more moves of anions, for the surface without its Ga atom and 3 F. The vacancy was also searched without the limit on moves. Molecules' shapes and spins were searched with the learned potential OrbMol-v2. DFT relaxed the lowest one or few of each, and its own lowest is given. A lower form may exist."}, "known_errors": ["This sort missed our check against the temperatures at which chlorosilanes and TiCl₄ begin to etch fluoride powders, which tests only an order. Over 17 cases, the energy of an atom's whole removal from one flat face in r²SCAN+rVV10 put 28 of 38 like pairs (74%) in the measured order, where the mark was 75% and chance gives 50%. Those cases rest on seven slabs, and no other ligand or sort of surface was tested.", "A search with twice the effort and another seed led DFT to a form of one of the changed surfaces over 0.1 eV lower in 11 of 46 repeated cases (by up to 1.33 eV). Those repeats were made without any deeper search. On halides, slabs with 1.5 to 2.1 times the atoms changed 12 cases' energies by 0.076 eV on average (2.1% of their mean size), and by at most 0.22. VASP, on the same structures and where it found the same total moments, changed 26 cases' energies by 0.035 eV on average (1.3% of their mean size), and by at most 0.18. A finer k-mesh changed 24 cases' energies by 0.007 eV on average (0.2% of their mean size), and by at most 0.08.", "With two or more ligands on the atom, one search alone can miss a far lower form. ", "Molecules and crystals passed our check of the changes between like cases, against measured or tabulated enthalpies, which include the vibrations that these energies lack. r²SCAN+rVV10's mean errors, with their shares of the enthalpies' mean size, were 0.17 eV (5%) for 19 sublimations of halides, 0.10 eV (9%) for 13 gaseous dimers and adducts, 0.31 eV (33%) for 9 gas reactions that each exchange two to four F for Cl (half of it from InF₃ alone) and 0.33 eV (35%) for 4 reactions that form gaseous acetylacetonates. In the first two groups its values mostly lie above the enthalpies. On r²SCAN+rVV10's structures the four shares were 4, 8, 50 and 52% in HSE06-D3(BJ); 11, 10, 39 and 46% in rev-vdW-DF2; 43, 42, 41 and 53% in RPBE; 4, 5, 35 and 24% in ωB97M-V.", "Energies are electronic ones, extrapolated to no smearing, with no zero-point, thermal or entropy terms and no spin–orbit coupling. They hold for this slab and coverage, and the slab's size wasn't varied for this case.", "These are differences between minima. No barrier was calculated, nor any decomposition of the ligands, and each gas is the one written molecule, though some would condense or form larger ones."], "values": [{"quantity": "energy to take up the last ligand from its acid", "definition": "[the starting surface] + CF₃COOH → [the surface with 1 CF₃COO on its Ga atom and 1 F fewer] + HF", "eV": {"r²SCAN+rVV10": -1.01, "HSE06-D3(BJ)": -0.97, "rev-vdW-DF2": -0.82, "RPBE": -0.36, "ωB97M-V": -1.01}, "agreement": "The 4 methods with dispersion agree on the sign, and span 0.19 eV, or 19% of r²SCAN+rVV10's value. RPBE, without dispersion, has the same sign as r²SCAN+rVV10."}, {"quantity": "energy for the atom to leave with its ligands", "definition": "[the surface with 1 CF₃COO on its Ga atom and 1 F fewer] → [the surface without its Ga atom and 3 F] + GaF₂(CF₃COO)", "eV": {"r²SCAN+rVV10": 5.63, "HSE06-D3(BJ)": 5.01, "rev-vdW-DF2": 4.54, "RPBE": 2.41, "ωB97M-V": 5.6}, "agreement": "The 4 methods with dispersion agree on the sign, and span 1.09 eV, or 19% of r²SCAN+rVV10's value. RPBE, without dispersion, has the same sign as r²SCAN+rVV10."}, {"quantity": "energy for the atom to leave as its plain halide", "definition": "[the starting surface] → [the surface without its Ga atom and 3 F] + GaF₃", "eV": {"r²SCAN+rVV10": 4.97, "HSE06-D3(BJ)": 4.35, "rev-vdW-DF2": 3.98, "RPBE": 2.21, "ωB97M-V": 4.9}, "agreement": "The 4 methods with dispersion agree on the sign, and span 0.99 eV, or 20% of r²SCAN+rVV10's value. RPBE, without dispersion, has the same sign as r²SCAN+rVV10."}, {"quantity": "energy of the whole removal from this site", "definition": "[the starting surface] + CF₃COOH → [the surface without its Ga atom and 3 F] + GaF₂(CF₃COO) + HF", "eV": {"r²SCAN+rVV10": 4.62, "HSE06-D3(BJ)": 4.04, "rev-vdW-DF2": 3.72, "RPBE": 2.06, "ωB97M-V": 4.59}, "agreement": "The 4 methods with dispersion agree on the sign, and span 0.90 eV, or 19% of r²SCAN+rVV10's value. RPBE, without dispersion, has the same sign as r²SCAN+rVV10."}, {"quantity": "energy of the vacancy's healing", "definition": "[the surface without its Ga atom and 3 F] → [the surface without its Ga atom and 3 F, with its other metal atoms free to change sites]", "eV": {"r²SCAN+rVV10": -1.22, "HSE06-D3(BJ)": -1.05, "rev-vdW-DF2": -0.94, "RPBE": -0.64, "ωB97M-V": -1.12}, "agreement": "The 4 methods with dispersion agree on the sign, and span 0.28 eV, or 23% of r²SCAN+rVV10's value. RPBE, without dispersion, has the same sign as r²SCAN+rVV10."}], "notes": ["The energies of leaving and removal are to the vacancy at the atom's own site. Adding the energy of healing gives them once its neighbours have moved."], "states": {"about": "All of these are r²SCAN+rVV10's, unless a key names another method. An atom's number is its place in the cell, and a bonded neighbour is any atom within about 1.3 times the sum of the covalent radii. A slab's gap and edges are those of the whole thin slab at its k-points, surface states and underside included, so they aren't the material's own. Where a molecule has no bound empty level, its LUMO is a state of its box. The dipole is the whole cell's, and is positive where its positive end is on top. Numbers differ from state to state. Positions are those of the reacting atom, its ligands and their bonded neighbours, or of the atoms around a vacancy, with the vacuum along +z.", "each": [{"state": "the starting surface", "formula": "Ga₄₈O₅₆F₃₂", "bonded_neighbours_Å": {"Ga125": "O102 1.85, O116 1.87, F109 1.93, F131 1.94, F129 1.98"}, "bonds_that_tie_it_to_the_surface_Å": {"Ga125": [1.85, 1.87, 1.93, 1.94, 1.98]}, "bader_charges_e": {"Ga125": 2.11}, "gap_eV": {"r²SCAN+rVV10": 3.34, "HSE06-D3(BJ)": 4.58}, "band_edges_from_the_vacuum_eV": {"r²SCAN+rVV10": {"highest_filled": -8.92, "lowest_empty": -5.59}, "HSE06-D3(BJ)": {"highest_filled": -9.83, "lowest_empty": -5.24}}, "dipole_e_Å": 0.0, "positions_Å": "O102 4.33 -0.01 13.62; F109 5.69 2.14 14.81; O116 2.88 2.11 14.84; Ga125 4.26 0.91 15.23; F129 5.79 0.00 16.08; F131 2.89 0.00 16.27"}, {"state": "the surface with 1 CF₃COO on its Ga atom and 1 F fewer", "formula": "Ga₄₈C₂O₅₈F₃₄", "other_starts_relaxed_by_dft_lie_higher_by_eV": [0.32, 0.43], "bonded_neighbours_Å": {"Ga124": "O102 1.91, O115 1.92, O136 1.96, F130 1.98, F133 1.99, F128 2.07"}, "bonds_that_tie_it_to_the_surface_Å": {"Ga124": [1.91, 1.92, 1.98, 1.99, 2.07]}, "ligands'_bonds_to_metal_atoms_Å": ["CF₃COO: O136–Ga124 1.96, O142–Ga117 1.89"], "rise_from_its_starting_place_Å": 0.16, "bader_charges_e": {"Ga124": 2.12, "O136": -1.21, "O142": -1.23, "sum over the ligands": -0.65}, "gap_eV": {"r²SCAN+rVV10": 3.38, "HSE06-D3(BJ)": 4.62}, "band_edges_from_the_vacuum_eV": {"r²SCAN+rVV10": {"highest_filled": -8.71, "lowest_empty": -5.33}, "HSE06-D3(BJ)": {"highest_filled": -9.62, "lowest_empty": -5.0}}, "dipole_e_Å": 0.15, "positions_Å": "O102 4.33 0.05 13.73; O115 2.81 2.13 14.84; Ga117 3.10 3.95 14.81; Ga124 4.26 1.00 15.39; F128 5.91 -0.03 16.09; F130 2.81 -0.01 16.28; F133 5.73 2.18 14.76; O136 4.46 1.98 17.07; C137 4.27 3.18 17.31; C138 4.54 3.66 18.76; F139 5.05 4.88 18.77; F140 3.37 3.66 19.41; F141 5.38 2.83 19.38; O142 3.85 4.10 16.54"}, {"state": "CF₃COOH", "formula": "C₂HO₂F₃", "bonded_neighbours_Å": {"H1": "O2 0.97"}, "bader_charges_e": {"H1": 0.61, "O8": -1.18}}, {"state": "HF", "formula": "HF", "bonded_neighbours_Å": {"H1": "F2 0.92"}, "bader_charges_e": {"H1": 0.72, "F2": -0.72}}, {"state": "the surface without its Ga atom and 3 F", "formula": "Ga₄₇O₅₆F₂₉", "other_starts_relaxed_by_dft_lie_higher_by_eV": [0.31], "bonded_neighbours_Å": {"Ga125": "F129 1.74, O103 1.90, O102 1.94, O115 1.96, O113 2.07", "O115": "Ga117 1.78, Ga99 1.89, Ga125 1.96", "O102": "Ga81 1.84, Ga98 1.87, Ga125 1.94", "Ga117": "F131 1.72, F110 1.94, O115 1.78, O90 1.88", "F129": "Ga125 1.74", "F127": "Ga124 1.72", "Ga97": "O112 1.91, O101 1.92, O85 1.93, O105 2.07, O73 2.13, F110 1.94", "Ga124": "F127 1.72, F109 1.87, O114 1.83, O101 1.87"}, "gap_eV": {"r²SCAN+rVV10": 3.19, "HSE06-D3(BJ)": 4.46}, "dipole_e_Å": -0.48, "positions_Å": "Ga97 4.27 13.74 13.60; O102 1.35 11.76 13.66; O115 -0.17 13.72 14.86; Ga117 1.11 14.94 15.05; Ga124 4.48 10.82 15.21; Ga125 -0.06 11.77 14.98; F127 4.19 11.77 16.62; F129 -0.16 11.69 16.72"}, {"state": "GaF₂(CF₃COO)", "formula": "GaC₂O₂F₅", "bonded_neighbours_Å": {"Ga1": "F2 1.72, F3 1.72, O4 1.98, O10 1.99, C5 2.29"}, "bader_charges_e": {"Ga1": 2.04, "F2": -0.7, "F3": -0.7, "O4": -1.19, "O10": -1.19}, "homo_lumo_gap_eV": {"r²SCAN+rVV10": 6.2, "HSE06-D3(BJ)": 7.67}, "positions_Å": "Ga1 7.89 6.81 7.64; F2 8.89 6.04 6.47; F3 6.18 6.72 7.62; O4 8.58 8.58 8.23; C5 8.90 8.01 9.31; C6 9.60 8.84 10.41; F7 9.67 8.16 11.54; F8 10.83 9.13 10.00; F9 8.93 9.97 10.62; O10 8.66 6.79 9.48"}, {"state": "GaF₃", "formula": "GaF₃", "bonded_neighbours_Å": {"Ga1": "F4 1.72, F2 1.72, F3 1.72"}, "bader_charges_e": {"Ga1": 2.07, "F4": -0.69}}, {"state": "the surface without its Ga atom and 3 F, with its other metal atoms free to change sites", "formula": "Ga₄₇O₅₆F₂₉", "other_starts_relaxed_by_dft_lie_higher_by_eV": [0.27, 0.5], "bonded_neighbours_Å": {"Ga124": "O112 1.88, O114 1.89, O102 1.91, O103 1.95, F127 1.94", "O114": "Ga116 1.81, Ga124 1.89, Ga99 1.94", "O102": "Ga81 1.82, Ga98 1.89, Ga124 1.91", "Ga116": "F130 1.72, F126 1.92, O114 1.81, O90 1.85", "F127": "Ga125 1.87, Ga124 1.94", "Ga97": "O85 1.89, O111 1.89, O101 1.93, O105 2.02, O73 2.20, F126 1.94", "Ga98": "O86 1.87, O112 1.88, O102 1.89, O107 1.96, O74 1.98", "Ga125": "F128 1.86, F127 1.87, F110 1.90, F109 1.90, O103 2.02, O104 2.03"}, "gap_eV": {"r²SCAN+rVV10": 3.37, "HSE06-D3(BJ)": 4.61}, "dipole_e_Å": -0.31}]}, "run_times": ["r²SCAN+rVV10 relaxation in our DFT code, with the learned potential PET-MAD choosing the steps, 10 runs (132 to 142 atoms): 33 to 250 s each on 16 vCPUs (AMD EPYC, Intel Xeon).", "r²SCAN+rVV10 single point in our DFT code, with a search for lower electronic states, 10 runs (132 to 142 atoms): 56 to 168 s each on 16 vCPUs (AMD EPYC, Intel Xeon).", "search for low forms with the learned potential PET-MAD and D3(BJ), 3 runs (132 to 142 atoms): 1,838 to 3,575 s each on 16 vCPUs (AMD EPYC, Intel Xeon).", "search for low forms with the learned potential PET-MAD and D3(BJ), 3 runs (132 to 136 atoms): 1,759 to 1,982 s each on 32 vCPUs (AMD EPYC, Intel Xeon).", "rev-vdW-DF2 single point in our DFT code, with a search for lower electronic states, 4 runs (132 to 142 atoms): 44 to 91 s each on 16 vCPUs (AMD EPYC, Intel Xeon).", "RPBE single point in our DFT code, with a search for lower electronic states, 4 runs (132 to 142 atoms): 32 to 317 s each on 16 vCPUs (AMD EPYC, Intel Xeon).", "HSE06-D3(BJ) single point in our DFT code, with a search for lower electronic states, 3 runs (132 to 136 atoms): 14 to 20 s each on one H200.", "ωB97M-V single point in our DFT code, with a search for lower electronic states, 3 runs (132 to 136 atoms): 28 to 46 s each on one H200.", "HSE06-D3(BJ) single point in our DFT code, with a search for lower electronic states (142 atoms): 493 s on 16 vCPUs (Intel Xeon).", "ωB97M-V single point in our DFT code, with a search for lower electronic states (142 atoms): 1,790 s on 16 vCPUs (Intel Xeon).", "search for a molecule's low forms with the learned potential OrbMol-v2, 4 runs (2 to 10 atoms): 16 to 22 s each on 8 vCPUs (AMD EPYC).", "r²SCAN+rVV10 relaxation of a molecule in our DFT code, with the learned potential OrbMol-v2 choosing the steps, 4 runs (2 to 10 atoms): 12 to 35 s each on 16 vCPUs (AMD EPYC).", "r²SCAN+rVV10 single point of a molecule in our DFT code, with a search for lower electronic states, 3 runs (2 to 8 atoms): 29 to 38 s each on 8 vCPUs (AMD EPYC).", "rev-vdW-DF2 single point of a molecule in our DFT code, with a search for lower electronic states, 3 runs (2 to 8 atoms): 18 to 27 s each on 8 vCPUs (AMD EPYC).", "RPBE single point of a molecule in our DFT code, with a search for lower electronic states, 3 runs (2 to 8 atoms): 9 to 14 s each on 8 vCPUs (AMD EPYC).", "HSE06-D3(BJ) single point of a molecule in our DFT code, with a search for lower electronic states (8 atoms): 15 s on one H200.", "ωB97M-V single point of a molecule in our DFT code, with a search for lower electronic states (8 atoms): 19 s on one H200.", "HSE06-D3(BJ) single point of a molecule in our DFT code, with a search for lower electronic states, 2 runs (2 to 4 atoms): 19 to 23 s each on 8 vCPUs (AMD EPYC).", "ωB97M-V single point of a molecule in our DFT code, with a search for lower electronic states, 2 runs (2 to 4 atoms): 61 to 66 s each on 8 vCPUs (AMD EPYC).", "r²SCAN+rVV10 single point of a molecule in our DFT code, with a search for lower electronic states (10 atoms): 53 s on 16 vCPUs (Intel Xeon).", "rev-vdW-DF2 single point of a molecule in our DFT code, with a search for lower electronic states (10 atoms): 53 s on 16 vCPUs (Intel Xeon).", "RPBE single point of a molecule in our DFT code, with a search for lower electronic states (10 atoms): 32 s on 16 vCPUs (Intel Xeon).", "HSE06-D3(BJ) single point of a molecule in our DFT code, with a search for lower electronic states (10 atoms): 49 s on 16 vCPUs (Intel Xeon).", "ωB97M-V single point of a molecule in our DFT code, with a search for lower electronic states (10 atoms): 124 s on 16 vCPUs (Intel Xeon)."]}